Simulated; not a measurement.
{"formula": "Sc4C2Se", "space_group": "Cmcm", "property": "electric field gradients and quadrupole couplings", "method": {"name": "r²SCAN", "program": "dft", "known_error": "In our tests on 74 crystals, none a known magnet or with a U, 83 quadrupole couplings lay typically 10% from the measured ones, but small ones can be far off, and in four salts with nearly degenerate d orbitals Fe's Mössbauer splittings were mostly 1.6 to 3 times too large."}, "notes": ["The gradients are for atoms at rest. Vzz is the tensor's principal value of largest size. A coupling is the size of eQVzz/h, for the isotope's tabulated quadrupole moment Q (Stone, IAEA, INDC(NDS)-0833, 2021). A site's number counts its element's sites in the structure's order.", "The gradients are those of the magnetic state, whose order, uneven filling of the orbitals or slight distortion can give a site a gradient or an asymmetry that the structure's symmetry forbids. Where it makes a site's atoms differ, the largest is given. An NQR line leaves out the hyperfine field of that order, which would split it."], "caution": "Some of these results are doubtful; see the notes after them.", "values": {"sites": {"Sc1": {"Vzz_1e21_V_per_m2": 10.3, "asymmetry": 0.12, "Vzz_axis": "at 89° to its shortest bond (to C)", "isotope": "45Sc", "quadrupole_coupling_size_MHz": 54.8, "highest_NQR_line_MHz": 11.7}, "Sc2": {"Vzz_1e21_V_per_m2": -7.56, "asymmetry": 0.25, "Vzz_axis": "along c", "isotope": "45Sc", "quadrupole_coupling_size_MHz": 40.2, "highest_NQR_line_MHz": 8.57}, "Sc3": {"Vzz_1e21_V_per_m2": 2.71, "asymmetry": 0.3, "Vzz_axis": "at 71° to its shortest bond (to C)", "isotope": "45Sc", "quadrupole_coupling_size_MHz": 14.4, "highest_NQR_line_MHz": 3.06}, "C": {"Vzz_1e21_V_per_m2": 0.4, "asymmetry": 0.09}, "Se": {"Vzz_1e21_V_per_m2": -8.12, "asymmetry": 0.24}}}, "structure": {"cell": {"a": 3.461, "b": 11.291, "c": 11.551}, "sites": [["Sc", "4a", 0, 0, 0], ["Sc", "4c", 0, 0.4271, 0.25], ["Sc", "8f", 0, 0.2582, 0.6051], ["C", "8f", 0, 0.3657, 0.0612], ["Se", "4c", 0, 0.1092, 0.25]], "relaxed_in": "r²SCAN", "starting_structure": "a calculated one from the Alexandria database"}, "ground_state": {"method": "r²SCAN", "program": "dft", "energy_above_hull_meV_per_atom": 24, "magnetic_order": "antiferromagnetic"}, "notes_on_the_results": {"notes": ["At C and Se, a coarser mesh of k-points may change the gradient by up to a quarter, or by 0.04 × 10²¹ V/m² where it is small.", "The remaining notes are on the crystal's structure and ground state.", "Only some starts reach its moments, and DFT often gives such a metal moments that the real one lacks, so this one's may not be real."]}, "run_times": {"this_property": ["r²SCAN single point with electric field gradients, 2 runs (28 atoms, spin-polarised): 71 s (126 k-points) and 2.2 min (264 k-points) on 16 vCPUs (AMD EPYC)."]}}